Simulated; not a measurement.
{"material": "amorphous Si₅₃Ca₄₇ oxynitride with 37% N", "nominal_atomic_percent": {"Ca": 20.51, "N": 20.85, "O": 35.5, "Si": 23.13}, "how_its_cells_were_made": "The learned potential PET-MAD-S 1.6 cooled 6 melts of about 97 atoms (starting temperature 3800 to 4200 K) at 84 to 93 K/ps, with its pressure corrected to DFT's, to 45% of their starting temperature, and then to 300 K in a few ps. VASP, in r²SCAN+rVV10 without spin, then relaxed each glass's atoms and volume at 0 K. Springs kept the hot anions from pairing. So fast a quench leaves more disorder than a real glass has, and the composition may really crystallise or unmix.", "cell": "Number 5 of 6. One cell's values scatter about the glass's.", "atoms_in_the_cell": {"Ca": 21, "N": 22, "O": 36, "Si": 24}, "structure": {"method": "A learned potential's quench, last relaxed in r²SCAN+rVV10 by our DFT code.", "cubic_cell_side_angstrom": 11.101, "positions_angstrom": {"Ca": [[10.65, 4.99, 6.36], [7.84, 9.92, 9.75], [5.18, 0.75, 1.39], [0.73, 4.29, 1.12], [4.39, 2.99, 3.65], [10.5, 10.51, 7.53], [1.65, 2.55, 7.36], [2.73, 8.77, 1.93], [8.37, 6.28, 4.16], [0.56, 8.14, 5.65], [6.95, 8.8, 6.23], [2.29, 5.75, 9.35], [0.08, 8.12, 10.93], [4.95, 0.67, 9.06], [3.38, 11.01, 5.02], [9.93, 1.98, 4.24], [9.2, 2.43, 9.57], [6.63, 6.1, 8.62], [8.09, 6.25, 0.54], [5.46, 7.9, 3.68], [4.46, 6.05, 0.8]], "N": [[3.6, 6.9, 7.57], [10.12, 10.12, 1.88], [3.86, 9.38, 8.59], [9.73, 7.31, 1.91], [6.92, 1.8, 5.6], [6.78, 4.43, 6.95], [3.06, 1.92, 1.37], [8.99, 6.28, 9.44], [1.78, 10.86, 2.75], [0.81, 8.48, 3.35], [8.49, 10.56, 6.26], [0.49, 1.06, 0.55], [8.35, 8.8, 3.89], [4.58, 9.09, 5.74], [7.64, 8.82, 0.94], [10.63, 10.62, 4.64], [2.48, 4.24, 3.55], [7.35, 2.56, 0.04], [6.22, 4.35, 4.18], [2.59, 7.83, 10.81], [5.42, 7.88, 10.54], [4.74, 2.56, 10.4]], "O": [[8.07, 4.21, 2.14], [5.26, 0.59, 3.8], [0.42, 5.97, 10.37], [0.8, 2.29, 2.94], [3.6, 6.76, 2.88], [8.92, 3.81, 5.3], [9.21, 0.34, 10.65], [4.98, 9.25, 1.87], [9.36, 1.78, 1.82], [4.32, 4.94, 5.82], [10.61, 4.19, 8.49], [5.45, 3.97, 1.57], [2.74, 2.01, 4.93], [1.49, 9.62, 7.19], [7.69, 8.11, 8.14], [3.05, 0.64, 7.55], [2.03, 4.8, 7.22], [2.23, 6.45, 5.13], [1.1, 6.11, 2.46], [6.82, 0.23, 8.11], [6.54, 6.29, 2.3], [10.55, 6.39, 4.42], [10.07, 7.26, 7.03], [6.87, 2.04, 2.65], [0.48, 3.13, 5.38], [5.81, 10.51, 10.84], [9.96, 8.9, 9.12], [1.82, 10.71, 9.7], [0.07, 1.24, 8.75], [8.48, 2.15, 7.38], [2.11, 2.29, 9.88], [8.14, 0.31, 3.78], [6.43, 6.7, 5.47], [6.15, 5.03, 10.5], [9.85, 4.17, 11.01], [2.84, 4.43, 0.08]], "Si": [[4.01, 8.44, 7.11], [1.64, 1.2, 1.9], [2.48, 10.38, 8.21], [7.63, 0.78, 6.84], [3.06, 5.75, 6.43], [8.0, 2.64, 1.54], [1.05, 1.04, 10.03], [2.4, 5.87, 3.53], [5.99, 9.06, 0.58], [3.23, 2.84, 11.04], [9.24, 7.59, 8.4], [7.73, 3.24, 6.25], [0.3, 10.08, 3.19], [10.23, 5.15, 9.76], [5.96, 5.13, 5.64], [1.64, 2.99, 4.26], [10.99, 7.11, 3.02], [6.52, 4.7, 2.62], [9.99, 0.45, 0.93], [6.76, 1.14, 4.03], [8.83, 8.81, 2.16], [5.98, 3.5, 11.01], [8.96, 10.24, 4.64], [3.91, 8.36, 10.0]]}}, "density": {"method": "The volume that VASP's r²SCAN+rVV10 gave after the learned potential's quench.", "known_error": "It was 4% from the measured density (root mean square) in 45 oxide glasses and dense films.", "g_per_cm3": 2.91}, "thermal_conductivity": {"method": "Calculated by the harmonic theory of Allen and Feldman, in r²SCAN+rVV10 without spin, by our plane-wave PAW DFT code. That relaxed the cell's atoms again at its volume, to 0.003 eV/Å, and found its force constants by perturbation theory, at 500 eV and Γ. They were interpolated to 4×4×4 wavevectors, with the long-ranged forces of the Born charges. A mode's diffusivity sums its couplings to the others by the heat flux, and we gave that sum's delta function a Gaussian's standard deviation of 1.3 meV, which is four spacings of the lower half of the modes. The modes have Bose–Einstein statistics, and the structure is frozen at every temperature. Anharmonicity, the long free paths of sound waves, any electrons' heat and a film's interfaces are left out.", "known_error": "It usually reads low, and it failed its check on films. For about 55 bulk oxide glasses at room temperature, it gave a median 0.8 of the measured value, and 0.65 to 1.1 for eight in ten. About a quarter of those were measured as diffusivities, which we multiplied by our own heat capacities. For 19 oxide and nitride films the median was 0.8 too, but that range was 0.5 to 1.6, and it predicted the changes between one laboratory's films no better than assuming none. In–Zn and In–Ga–Zn oxides read 0.45 to 0.75, and no oxide of Hf or Zr could be checked. Other temperatures are nearly unchecked, and the cold values can be much lower still, as Si₃N₄'s was at 100 K.", "at_300_k_w_per_m_k": 0.873, "along_x_y_and_z_at_300_k_w_per_m_k": [0.922, 0.891, 0.807], "by_temperature_w_per_m_k": {"100 K": 0.468, "150 K": 0.638, "200 K": 0.746, "250 K": 0.82, "300 K": 0.873, "400 K": 0.943, "500 K": 0.984, "600 K": 1.01}}, "dielectric_response": {"method": "Perturbation theory in r²SCAN+rVV10 by our DFT code, on a shifted 2×2×2 mesh, with the ions' part from the harmonic modes at Γ. One soft mode can dominate that part in a cell.", "known_error": "These weren't themselves checked against measurements. In 356 oxide cells both constants were a median 2% above those of a method in VASP, whose static constant erred by about 25% against measured oxides. That one was 1.6 to 1.8 times too high for five of nine films with much La or Zr, and only 0.4 to 0.6 of the four highest measured constants, those of Nb₂O₅, SrTa₂O₆, LaLuO₃ and a bismuth borate.", "electronic_dielectric_constant": 3.28, "static_dielectric_constant": 11.5, "mean_born_charges_e": {"Ca": 2.39, "N": -2.26, "O": -1.97, "Si": 2.94}}, "run_times": ["r²SCAN+rVV10 relaxation, perturbation theory with a field and Allen–Feldman sums in our DFT code (103 atoms): 458 s on 16 vCPUs (AMD EPYC)."]}